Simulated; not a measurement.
{"formula": "AlPO4", "space_group": "P6_222", "property": "orbital make-up of the electronic states", "method": {"name": "r²SCAN, with Löwdin's projections of the states", "program": "our DFT code", "known_error": "In our tests on 61 crystals, our DFT code and VASP agreed within 0.05 eV on a centre and 1 point on a share nine times in ten, but another choice of orbitals often changes a share by 10 to 60% of itself, and typically moves a centre by 0.1 eV, or by 0.3 for an early metal's d and 0.7 for a metal's p."}, "notes": ["Our DFT code projects the states on free atoms' orbitals, made orthogonal by Löwdin's method, and our own script averages over energy, so counts and shares are approximate.", "A shell's centre is the mean energy of the middle 80% of its filled states, over all its element's atoms, and its marks are the means around their 10% and 90% points. Its count includes its share of the bonds, so a formally empty shell has one too.", "What a shell has below the lowest energy that is counted, as in the 2s bands of N, O and F, is left out, so its count can be short.", "Energies are from the valence-band top, and states are counted down to −12 eV. A shell may have gaps between its marks, so its centre is a mean and needn't be a level. Weight in a distant band can pull a mark far out, and the centre too.", "The shares of the highest filled and the lowest empty state are means over any states that are degenerate with them. Those within 0.3 eV can differ, since a flatter band nearby can outweigh that state.", "The remaining notes are on the crystal's structure and ground state.", "A real form can lie above another if it is made at high pressure or temperature. DFT can also misrank two forms, as r²SCAN puts rutile above anatase, and hcp Co above bcc.", "The gap in r²SCAN is typically 20 to 30% too narrow, by our tests."], "caution": "Some of these results are doubtful; see the notes after them.", "values": {"filled_shells": {"Al 3p": {"electrons_per_atom": 0.7, "centre_eV": -4.45, "lower_mark_eV": -7.7, "upper_mark_eV": -1.4}, "P 3p": {"electrons_per_atom": 1.1, "centre_eV": -5.25, "lower_mark_eV": -6.7, "upper_mark_eV": -2.3}, "O 2p": {"electrons_per_atom": 5.1, "centre_eV": -2.75, "lower_mark_eV": -6.8, "upper_mark_eV": -0.4}}, "shares_within_0.3_eV_of_the_valence_band_top_percent": {"O 2p": 99, "the rest": 1}, "shares_within_0.3_eV_of_the_conduction_band_bottom_percent": {"Al 3p": 7, "O 2p": 2, "P 3p": 1, "the rest": 90}, "shares_of_the_highest_filled_state_percent": {"O 2p": 99, "the rest": 1}, "shares_of_the_lowest_empty_state_percent": {"O 2p": 1, "the rest": 99}}, "structure": {"cell": {"a": 5.123, "c": 11.266}, "sites": [["Al", "3c", 0.5, 0, 0], ["P", "3d", 0.5, 0, 0.5], ["O", "12k", 0.1939, 0.4202, 0.2441]], "relaxed_in": "r²SCAN", "starting_structure": "a measured one from the Crystallography Open Database"}, "ground_state": {"method": "r²SCAN", "program": "our DFT code", "energy_above_hull_meV_per_atom": 13, "magnetic_order": "none"}, "notes_on_the_results": {"notes": ["The rest of the states lies in shells that aren't named, such as most elements' outer s, or in no orbital, as between the atoms. At the conduction-band bottom it is so large that the named shells are a poor description.", "The remaining notes are on the crystal's structure and ground state.", "Its volume ends 5% larger than in the measured structure from which it began, which is beyond the usual error.", "The crystal lies 13 meV per atom above another structure of this formula, a measured one (COD 9010367) in space group P3_121."]}, "run_times": {"this_property": ["Our DFT code, r²SCAN single point with density of states (18 atoms, 108 k-points, 845-point k-mesh for the density of states): 14 s on 16 vCPUs (AMD EPYC)."]}}